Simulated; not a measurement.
{"formula": "Ge", "space_group": "Fd-3m", "property": "sound speeds, the Debye temperature, and rough estimates of the thermal conductivity", "method": {"name": "Christoffel's equation for sound, starting from the crystal as relaxed in revPBE+D3", "program": "dft", "run_in": "revPBE+D3", "by_quantity": ["Debye temperature, longitudinal speed of sound, transverse speed of sound: revPBE+D3, from the elastic constants"], "in_general": "The elastic constants, from strained cells in the ground state's own method, give the speeds and the Debye temperature. Cahill's model gives the conductivity of a glass, and Slack's formula a rough one for the crystal, with no scattering calculated and the anharmonicity guessed from Poisson's ratio. In our test on 51 measured crystals, with r²SCAN's elastic constants, Slack's was typically off by a factor of 2.6, either way. The ground state's own program gives the stresses. Our own scripts fit the elastic constants to them, and apply the published formulas."}, "values": {"longitudinal_sound_speed_of_a_polycrystal_in_km/s": 4.97, "shear_sound_speed_of_a_polycrystal_in_km/s": 3.05, "Debye_mean_of_the_sound_speeds_in_km/s": 3.34, "highest_sound_speed_in_any_direction_in_km/s": 5.27, "lowest_sound_speed_in_any_direction_in_km/s": 2.58, "acoustic_impedance_of_a_polycrystal_in_MRayl": 26.2, "Debye_temperature_from_the_elastic_constants_in_K": 351, "least_lattice_thermal_conductivity_at_300_K_by_Cahill's_model_in_W/(m_K)": 0.71, "lattice_thermal_conductivity_at_300_K_by_Slack's_formula_in_W/(m_K)": null}, "structure": {"origin_choice": 2, "cell": {"a": 5.68}, "sites": [["Ge", "8a", 0.125, 0.125, 0.125]], "relaxed_in": "revPBE+D3", "starting_structure": "a measured one from the Crystallography Open Database"}, "notes_on_the_results": {"notes": ["Sound, from the elastic constants by the DFT code's revPBE+D3: in a polycrystal 4.97 km/s lengthwise and 3.05 in shear, from a bulk modulus of 64.6 GPa, a shear modulus of 49.0 GPa and a density of 5.27 g/cm³. Its acoustic impedance is 26.2 MRayl.", "The three waves' speeds in km/s are 4.60, 3.41 and 3.41 along a. Over all directions they range from 2.58 to 5.27.", "Debye temperature: 351 K, from a mean speed of 3.34 km/s, which is over the single crystal's directions and weights the slowest waves most.", "Cahill's model gives 0.71 W/(m K) at 300 K for the conductivity that its lattice would have as a glass, which is roughly the least that it could have.", "In revPBE+D3 it is a metal, whose electrons carry and scatter heat, so Slack's estimate is left out."]}, "run_times": {"this_calculation": ["revPBE+D3 relaxation in a fixed cell for the elastic constants, 2 runs (2 atoms, 20×20×20 k-mesh): 8 s (3 steps) and 13 s (2 steps) on 16 vCPUs (Intel Xeon)."]}}